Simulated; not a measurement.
{"formula": "SrGe2P2", "space_group": "P4_2mc", "property": "point defect", "of": {"defect": "Si on P's site"}, "method": {"name": "r²SCAN supercell at one k-point, searched from several starting structures in PBEsol, corrected for its size, and set against HSE06's band edges", "program": "VASP 6.6.1, with our DFT code for the band edges and the permittivity, and pydefect 0.10.1 for the correction", "known_error": "Twenty-four acceptors' levels were 0.26 eV from measured ones on average, and mostly too deep; formation energies were 0.5 eV off for Schottky and Frenkel pairs, nearly all in halides, and a like calculation of neutral oxygen vacancies was 0.8 eV off."}, "notes": ["Charges from +1 to −3 were calculated, in a supercell of 60 atoms whose images lie 10.7 Å apart. There, at one mean-value k-point, away from Γ, VASP relaxed 15 defect structures with PBEsol, and then, with r²SCAN, the best at each charge that the defect held. A relaxation stops, often at its first step in the second functional, once it is predicted to gain under 4 meV more in the first or 8 meV in the second, and that gain is counted. One that runs out of steps may have up to 50 meV left. The size correction (after Kumagai and Oba) uses a static permittivity of 17 to 21 by axis.", "Only the nearest neighbours are listed, so longer bonds may be left out."], "caution": "Some of these results are doubtful; see the notes after them.", "structure": {"cell": {"a": 7.532, "c": 8.321}, "sites": [["Sr", "2a", 0, 0, 0], ["Sr", "2c", 0, 0.5, 0.0297], ["Ge", "4e", 0.1655, 0.5, 0.6195], ["Ge", "4e", 0.3301, 0.5, 0.3674], ["P", "8f", 0.2302, 0.2433, 0.7603]], "relaxed_in": "r²SCAN", "starting_structure": "a guess, made by putting other elements into another crystal's structure, and relaxing or resizing it with learned potentials"}, "values": {"host_band_gap_eV": 1.12, "stable_charges": [0, -1], "transition_levels": [{"charges": "0/-1", "above_valence_band_eV": 0.35, "below_conduction_band_eV": 0.77}], "formation_energy_with_fermi_level_at_valence_band_top_eV": {"0": 2.12, "-1": 2.47}, "formation_energy_with_fermi_level_in_mid_gap_eV": 1.91, "growth_for_these_energies": {"favours_the_defect": "most", "chemical_potentials_from_elements_at_0_K_eV": {"Si": -0.41, "P": -0.17}, "in_equilibrium_with": ["the phases into which the crystal would decompose, in its place", "solid SrP₃ from the Materials Project", "solid SrSiP₂ from Alexandria"]}, "unpaired_electrons": {"0": 1, "-1": 0}, "capture_of_a_carrier": {"charge_before": 0, "captures": "electron", "zero_phonon_line_eV": 0.77, "relaxation_energy_eV": 0.23, "mean_phonon_energy_meV": 21, "huang_rhys_factor": 11.1, "classical_barrier_to_nonradiative_capture_eV": 0.31, "emission_peak_if_radiative_eV": 0.54, "emission_width_at_300_K_eV": 0.27}}, "ground_state": {"method": "r²SCAN", "program": "our DFT code", "energy_above_hull_meV_per_atom": 21, "magnetic_order": "none"}, "notes_on_the_results": {"notes": ["Aligned by the mean electrostatic potential, HSE06's valence-band top lies 0.23 eV below r²SCAN's, and its conduction-band bottom 0.14 eV above r²SCAN's, whose gap is 0.75 eV with the supercell's settings. Unless it is said below, a deep level stays put while those edges move, so its depth changes by that edge's shift.", "At a charge of −1, it has 2 Ge at 2.35 Å, where P had 2 Ge at 2.31 Å. At a charge of 0, with one unpaired electron and 43% of the atoms' spin on one Si, it has 2 Ge at 2.38 Å, where P had 2 Ge at 2.31 Å.", "These energies put the crystal 21 meV per atom above its competing phases of other formulas, which is within the functional's error, so it is taken as level with them, which narrows the chemical potentials' range or fixes them.", "At a charge of 0 the defect can capture an electron from the conduction-band bottom, which frees 0.77 eV. The atoms then move, by 2.5 amu^½ Å in mass-weighted distance, and give 0.23 eV to phonons, so the emission peaks at 0.54 eV. Of that relaxation, 0.07 eV is the correction for the cell's size, mostly for the ions' polarisation beyond it. The motion and its forces are only those within the cell. By the forces that set off that motion, the phonons' mean energy is 21 meV, and so the Huang–Rhys factor is 11. That makes the band 0.17 eV wide at half its height in the cold, and 0.27 eV at 300 K. The two states' parabolas cross 0.31 eV up, which is the classical barrier to capture without light. Any error in HSE06's gap passes into these energies. Stiff modes rule the phonons' mean energy, so the Huang–Rhys factor is a lower bound. In our tests in GaN, this method's emission peaks were 0.15 to 0.9 eV too low.", "These numbers aren't settled, and are only for information. With the Fermi level at the valence-band top, the formation energy came out at 2.77 eV at a charge of +1.", "The remaining notes are on the crystal's structure and ground state.", "At its size, the gap in r²SCAN is typically 20 to 40% too narrow, by our tests, and can be under half the real one."]}, "run_times": {"this_property": ["Our DFT code, r²SCAN single point (20 atoms, 3×3×3 k-mesh): 15 s on 4 vCPUs (AMD EPYC).", "Our DFT code, HSE06 single point with band energies (20 atoms, 32 k-points, bands at 2 k-points): 2.7 min on 16 vCPUs (AMD EPYC).", "Our DFT code, r²SCAN single point with band energies (20 atoms, 54 k-points, bands at 4 k-points): 21 s on 4 vCPUs (AMD EPYC).", "Our DFT code, r²SCAN DFPT Γ-point phonons, permittivity and Born charges with their ground state (20 atoms, 48 k-points, 6×6×6 k-mesh for the density and further k-points of its own for the field's response): 3.0 min on 16 vCPUs (Intel Xeon).", "pydefect, finite-size charge corrections, 16 runs: 2 to 3 s each on 4 vCPUs (AMD EPYC), summing to 46 s.", "Its runs, timed or not, include those on the perfect crystal, and any on an element, but not those behind its hull of competing phases."]}}